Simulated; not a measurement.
{"formula": "Ca3GeO", "space_group": "Pm-3m", "property": "a calculation that gave no result", "of": {"calculation": "band gap's change with temperature"}, "method": {"name": "the non-adiabatic theory of Allen, Heine and Cardona, with r²SCAN's electrons and harmonic phonons from displaced atoms in a supercell", "program": "dft"}, "notes": ["The remaining notes are on the crystal's structure and ground state.", "A measured crystal that otherwise matches it is reported with a distortion to a lower symmetry, which the calculated one lacks."], "caution": "The crystal's structure or ground state is in some doubt; see the notes after the results.", "structure": {"cell": {"a": 4.704}, "sites": [["Ca", "3c", 0, 0.5, 0.5], ["Ge", "1a", 0, 0, 0], ["O", "1b", 0.5, 0.5, 0.5]], "relaxed_in": "r²SCAN", "starting_structure": "a calculated one from the Materials Project"}, "ground_state": {"method": "r²SCAN", "program": "dft", "energy_above_hull_meV_per_atom": 0, "magnetic_order": "none"}, "notes_on_the_results": {"notes": ["The long polar waves need the crystal's Born charges, which couldn't be had. In r²SCAN the least direct gap is under 0.3 eV, which is too small for us to rely on the response to a field.", "The remaining notes are on the crystal's structure and ground state.", "In r²SCAN, a gap as narrow as this crystal's is often half the real one, or less."]}, "run_times": {"this_calculation": ["r²SCAN DFPT permittivity and Born charges with their ground state (5 atoms, 500 k-points, 1,152-point k-mesh for the field's response in a reduced basis): 4.2 min on 4 vCPUs (Intel Xeon).", "The learned potential PET-OMAD, relaxation, and quasi-harmonic phonons in supercells (5-atom unit cell): 25 s on 4 vCPUs (Intel Xeon).", "The learned potential PET-MAD, relaxation, and quasi-harmonic phonons in supercells (5-atom unit cell): 37 s on 4 vCPUs (Intel Xeon).", "Together these used 21 vCPU-minutes."]}}